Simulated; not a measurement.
{"formula": "MnNbO4", "space_group": "C2/m", "property": "relaxed structure and formation energy", "method": {"name": "r²SCAN+U (U = 1.7 eV on Mn)", "program": "dft", "known_error": "On oxides and halides with a U in our tests, it missed measured formation enthalpies by 0.03 eV per atom and volumes by 1% on average. Its competing phases and elements may have used any of our builds. Put on one zero, their energies agreed within 0.13 meV per atom in nine of ten, but about one magnetic run in fifty ended in another state."}, "notes": ["A learned potential took the relaxation's first steps, and DFT finished it. No distortion of lower symmetry was looked for, except any that an order of spins or orbitals brings, so the crystal may be unstable against one.", "The hull is built from a list of measured and predicted phases of these elements, in the same method. Most of those were relaxed by a learned potential and then loosely by DFT, which in a few left the potential's cell as it was.", "The energies of the metals with a U, and of O₂, F₂ and Cl₂, each have a shift that is fitted to measured formation enthalpies.", "A label such as O1 counts that element's sites, in the structure's order.", "The formation energy is relative to Mn's fitted energy, bcc Nb and O₂'s fitted energy.", "Its gap is called direct or indirect in the zone of the magnetic cell, which is twice as large as the crystal's primitive cell and folds its bands.", "In our tests on oxides, the gap in r²SCAN with a U missed measured ones by 0.5 eV on average, and was about as often too wide as too narrow.", "r²SCAN+U can choose the wrong magnetic order, or give one to a crystal that really has none."], "caution": "Some of these results are doubtful; see the notes after them.", "structure": {"cell": {"a": 12.058, "b": 3.858, "c": 6.93, "beta": 106.65}, "sites": [["Mn", "4i", 0.2007, 0, 0.3075], ["Nb", "4i", 0.105, 0, 0.7319], ["O", "4i", 0.0584, 0, 0.3711], ["O", "4i", 0.1314, 0, 0.9955], ["O", "4i", 0.266, 0, 0.6647], ["O", "4i", 0.36, 0, 0.2982]], "relaxed_in": "r²SCAN+U (U = 1.7 eV on Mn)", "before_relaxation": {"source": "a calculated one from the Alexandria database", "space_group": "C2/m", "cell": {"a": 12.27, "b": 3.91, "c": 7.039, "beta": 106.61}, "sites": [["Mn", "4i", 0.2006, 0, 0.3079], ["Nb", "4i", 0.1048, 0, 0.7329], ["O", "4i", 0.0575, 0, 0.3696], ["O", "4i", 0.131, 0, 0.9968], ["O", "4i", 0.2646, 0, 0.6614], ["O", "4i", 0.3594, 0, 0.2969]]}}, "values": {"formation_energy_eV_per_atom": -2.578, "energy_above_hull_meV_per_atom": 27, "band_gap_eV": 0.63, "gap_is_direct": false, "least_direct_gap_eV": 1.1, "density_g_per_cm3": 4.56, "volume_Å3_per_atom": 12.87, "magnetic_order": "antiferromagnetic", "kind_of_order_is_decided_in_this_method": true, "net_moment_μB_per_formula_unit": 0.0, "dimensions_of_bonding": 3, "is_polar": false, "nearest_neighbours_Å": {"Nb–O": 1.76, "Mn–O": 1.89}, "neighbours": {"Mn": "6 O (5 at 1.89 to 2.08 and 1 at 2.37 Å) [MnO₆ octahedron, uneven bonds, angles 79 to 99°]", "Nb": "6 O (5 at 1.76 to 2.12 and 1 at 2.40 Å) [NbO₆ octahedron, uneven bonds, angles 73 to 109°]", "O1": "1 Mn at 1.89 Å and 2 Nb at 1.89 and 2.40 Å", "O2": "1 Nb at 1.76 Å and 1 Mn at 2.08 Å (Nb–O–Mn 167°)", "O3": "3 Mn (2 at 1.97 and 1 at 2.37 Å) and 1 Nb at 2.12 Å", "O4": "1 Mn at 1.94 Å and 2 Nb at 2.00 Å"}, "shortest_distances_of_other_pairs_Å": {"Mn–Nb": 3.11, "Mn–Mn": 3.23, "Nb–Nb": 3.48}, "lowest_mixture_of_other_formulas": [{"formula": "MnNb2O6", "space_group": "Pbcn", "share_of_atoms": 0.75, "formation_energy_eV_per_atom": -2.861, "structure_is_from": "the Materials Project"}, {"formula": "MnO2", "space_group": "P4_2/mnm", "share_of_atoms": 0.25, "formation_energy_eV_per_atom": -1.836, "structure_is_from": "the Materials Project"}], "energy_above_that_mixture_meV_per_atom": 27}, "measured": ["Measured on MnNbO4 (rutile, P42/mnm): density 5.02 g/cm³ (293 K, pycnometry)."], "notes_on_the_results": {"notes": ["Through its 6 O, Mn shares edges with 2 Mn and 3 Nb, and corners with 2 Mn (Mn–O–Mn 157°) and 2 Nb. Through its 6 O, Nb shares edges with 3 Mn and 1 Nb, and corners with 2 Mn and 2 Nb (Nb–O–Nb 150°).", "Another structure of this formula, one built by analogy in space group Cmmm, lies 7 meV per atom below the crystal. That structure has a formation energy of −2.585 eV per atom and 11.4 Å³ per atom, and is listed with 6 atoms in its primitive cell. On its own mesh of k-points, that structure's gap is 1.3 eV in r²SCAN+U (a full calculation may find another magnetic order, and a gap that differs by about 1 eV).", "Occupations of the d shells' natural orbitals, out of 1 for each spin, with U = 1.7 eV on Mn: Mn, majority 0.99 × 3, 0.98, 0.46 and minority 0.23, 0.14, 0.08, 0.07, 0.06.", "The electrons with a U may settle in several states, and this is the lowest that a search found in this cell."]}, "run_times": {"relaxation_and_ground_state": ["The learned potential PET-OMat, first guess at the structure, which DFT may not use (12 atoms): 7 s on 4 vCPUs (Intel Xeon).", "r²SCAN+U single point, 7 runs (spin-polarised): from 12 s (24 atoms, 24 k-points, light settings) to 25 s (12 atoms, 120 k-points, light settings) on 4 vCPUs (AMD EPYC), summing to 2.0 min.", "r²SCAN+U single point, 16 runs (spin-polarised): from 8 s (12 atoms, 240 k-points, light settings) to 42 s (48 atoms, 60 k-points, light settings) on 16 vCPUs (AMD EPYC), summing to 3.8 min.", "r²SCAN+U search for the lowest filling of the orbitals, 2 runs (spin-polarised, light settings): 17 s (24 atoms, 10 k-points) and 20 s (12 atoms, 16 k-points) on 4 vCPUs (AMD EPYC).", "r²SCAN+U relaxation (12 atoms, 135 k-points, spin-polarised, 7 steps): 17 s on 16 vCPUs (AMD EPYC).", "r²SCAN+U single point with band energies, 3 runs (24 atoms, 120 k-points, spin-polarised): from 21 s (bands at 15 k-points) to 49 s (bands at 132 k-points) on 16 vCPUs (AMD EPYC), summing to 94 s.", "Together these used 1.7 vCPU-hours."]}}